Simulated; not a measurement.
{"formula": "NbPd3Pt4", "space_group": "I4/mmm", "property": "electric field gradients and quadrupole couplings", "method": {"name": "r²SCAN", "program": "our DFT code", "known_error": "These runs use's own PAW data, which differ from the ground state's."}, "notes": ["The gradients are for atoms at rest. Vzz is the tensor's principal value of largest size. A coupling is the size of eQVzz/h, for the isotope's tabulated quadrupole moment Q (Stone, IAEA, INDC(NDS)-0833, 2021). A site's number counts its element's sites in the structure's order.", "Spin–orbit coupling is left out, which can move the gradients at and beside Pt. In our tests it moved some heavy elements' by next to nothing, and Bi's in Bi₂Se₃ by over half.", "We haven't compared a gradient at Pt with measurement, so the known error doesn't cover it."], "caution": "Some of these results are doubtful; see the notes after them.", "structure": {"cell": {"a": 3.949, "c": 15.73}, "sites": [["Nb", "2a", 0, 0, 0], ["Pd", "2b", 0, 0, 0.5], ["Pd", "4e", 0, 0, 0.2523], ["Pt", "8g", 0, 0.5, 0.1213]], "relaxed_in": "r²SCAN", "starting_structure": "a calculated one from the Alexandria database"}, "values": {"sites": {"Nb": {"Vzz_1e21_V_per_m2": -3.65, "asymmetry": 0.0, "isotope": "93Nb", "quadrupole_coupling_size_MHz": 28.3, "highest_NQR_line_MHz": 4.71}, "Pd1": {"Vzz_1e21_V_per_m2": -6.88, "asymmetry": 0.0, "isotope": "105Pd", "quadrupole_coupling_size_MHz": 110, "highest_NQR_line_MHz": 32.9}, "Pd2": {"Vzz_1e21_V_per_m2": 0.39, "asymmetry": 0.0, "isotope": "105Pd", "quadrupole_coupling_size_MHz": 6.17, "highest_NQR_line_MHz": 1.85}, "Pt": {"Vzz_1e21_V_per_m2": -6.93, "asymmetry": 0.09, "Vzz_axis": "at right angles to c"}}}, "ground_state": {"method": "r²SCAN", "program": "our DFT code", "energy_above_hull_meV_per_atom": 8, "magnetic_order": "none"}, "notes_on_the_results": {"notes": ["Among the atoms of Pt, Vzz lies along 2 different directions.", "By Löwdin's projections in our DFT code, Pt's d orbitals hold 8.96 electrons, and dxy + dx²−y² − (dxz + dyz)/2 − dz² is −0.01, with z along the axis of Vzz. These counts move charge from anions to cations, so they compare only between sites with like neighbours, and to about 0.03 electron. A positive imbalance makes Vzz more positive, but uneven p orbitals, which aren't counted, often outweigh it.", "The gradient at Pd1, Pd2 and Pt is what is left of large parts that cancel. In our repeats of gradients over 0.3 × 10²¹ V/m² that passed our other checks, our DFT code's and VASP's sizes differed by over a quarter at 3 of 36 sites of Pd.", "At Nb, Pd1 and Pd2, a coarser mesh of k-points may change the gradient by up to a quarter, or by 0.04 × 10²¹ V/m² where it is small."]}, "run_times": {"this_property": ["Our DFT code, r²SCAN single point with electric field gradients (8 atoms, 3,087 k-points): 70 s on 4 vCPUs (Intel Xeon).", "Our DFT code, r²SCAN single point with electric field gradients on a coarser k-mesh as a check (8 atoms, 1,600 k-points): 73 s on 4 vCPUs (Intel Xeon).", "Our DFT code, r²SCAN single point (8 atoms, 800 k-points): 16 s on 4 vCPUs (AMD EPYC).", "Together these used 11 vCPU-minutes."]}}